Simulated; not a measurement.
{"formula": "ZrCuGe2", "space_group": "P4/nmm", "property": "surface energy and work function", "of": {"face": "(1 0 0)", "termination": "ZrCuGe2, with ZrCuGe2 at 1.89 Å beneath it as cut"}, "method": {"name": "r²SCAN on a slab", "program": "dft", "known_error": "In our r²SCAN tests, work functions were 0.2 eV too low on average and up to 0.7 (37 faces of 16 crystals), and five elements' mean surface energies within 21% of measurement; compounds' are untested."}, "notes": ["The surface stress is rough: in our test on one face of a metal, it went from 0.8 to 1.9 N/m with the mesh and the thickness.", "The slab is bare and stoichiometric. A learned potential (PET-OMat) chose its cut and starting positions, from which r²SCAN relaxed it. A reconstruction may have been missed, and no other thickness was tried."], "structure": {"origin_choice": 2, "cell": {"a": 3.788, "c": 9.2}, "sites": [["Zr", "2c", 0.25, 0.25, 0.2624], ["Cu", "2a", 0.75, 0.25, 0], ["Ge", "2b", 0.75, 0.25, 0.5], ["Ge", "2c", 0.25, 0.25, 0.8293]], "relaxed_in": "r²SCAN", "starting_structure": "a calculated one from the Materials Project", "slab": {"atoms": 24, "thickness_A": 11.4, "surface_cell": {"a": 3.79, "b": 9.2, "gamma": 90.0}}}, "values": {"surface_energy_J_per_m2": 1.76, "work_function_eV": 4.4, "tensile_surface_stress_averaged_over_directions_N_per_m": 0.8, "outer_atoms_move_out_from_slab_middle_A": {"Zr": -0.14, "Cu": -0.12, "Ge": 0.04}}, "ground_state": {"method": "r²SCAN", "program": "dft", "energy_above_hull_meV_per_atom": 0, "magnetic_order": "none"}, "notes_on_the_results": {"notes": ["The cut breaks 17.2 Zr–Ge (2.81 to 2.89 Å), 5.7 Cu–Cu (2.68 Å), 5.7 Cu–Ge (2.46 Å), 5.7 Ge–Ge (2.68 Å) and 5.7 Zr–Cu (3.07 Å) bonds per nm², for the two new faces together."]}, "run_times": {"this_property": ["The learned potential PET-OMat, first guess at the structure, which DFT may not use (8 atoms): 12 s on 4 vCPUs (AMD EPYC).", "The learned potential PET-OMat, screening and relaxations of candidate slabs, 3 runs (at most 112 atoms): from 25 s (1 face) to 2.0 min (12 faces) on 16 vCPUs, summing to 2.9 min.", "r²SCAN relaxation in a fixed cell, 4 runs (cell with vacuum): from 27 s (16 atoms, 100 k-points, 4 steps) to 66 s (40 atoms, 28 k-points, 5 steps) on 16 vCPUs (AMD EPYC), summing to 3.0 min.", "r²SCAN single point, 5 runs: from 18 s (16 atoms, 225 k-points, cell with vacuum) to 67 s (40 atoms, 66 k-points, cell with vacuum) on 16 vCPUs (AMD EPYC), summing to 3.2 min.", "r²SCAN single point, 3 runs (8 atoms): from 30 s (1,800 k-points) to 2.0 min (1,848 k-points) on 4 vCPUs (AMD EPYC), summing to 3.3 min.", "Together these used 2.7 vCPU-hours.", "These runs were for 4 cuts of its faces together."]}}